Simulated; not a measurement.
{"formula": "Ba2InGaO5", "space_group": "Imma", "property": "point defect", "of": {"defect": "O vacancy", "site": ["O", "8g", 0.25, 0.0113, 0.25]}, "method": {"name": "r²SCAN supercell at one k-point, searched from several starting structures in PBEsol, corrected for its size, and set against HSE06's band edges", "program": "VASP 6.6.1, with our DFT code for the band edges and the permittivity, and pydefect 0.10.1 for the correction", "known_error": "Seven anion vacancies' levels were 0.6 eV from measured ones on average; formation energies were 0.5 eV off for Schottky and Frenkel pairs, nearly all in halides, and a like calculation of neutral oxygen vacancies was 0.8 eV off."}, "notes": ["Charges from +2 to 0 were calculated, in a supercell of 90 atoms whose images lie 12.2 Å apart. There, at one mean-value k-point, away from Γ, VASP relaxed nine defect structures with PBEsol, and then, with r²SCAN, the best at each charge that the defect held. A relaxation stops, often at its first step in the second functional, once it is predicted to gain under 4 meV more in the first or 8 meV in the second, and that gain is counted. One that runs out of steps may have up to 50 meV left. The size correction (after Kumagai and Oba) uses a static permittivity of 14.2 to 20.0 by axis. Of three sites it is on the one that is lowest at a charge of +2, by 0.90 and 1.59 eV in PBEsol. Its other charges were started only there, and on another site its levels may differ.", "The remaining notes are on the crystal's structure and ground state.", "The gap of an oxide of Zn, Cd, In or tetravalent Sn in r²SCAN is often half the real one."], "caution": "Some of these results are doubtful; see the notes after them.", "values": {"host_band_gap_eV": 2.91, "stable_charges": [2, 1, 0], "further_charges_may_be_stable": true, "transition_levels": [{"charges": "+2/+1", "above_valence_band_eV": 1.94, "below_conduction_band_eV": 0.96}, {"charges": "+1/0", "above_valence_band_eV": 2.2, "below_conduction_band_eV": 0.71}], "formation_energy_with_fermi_level_at_valence_band_top_eV": {"+2": -2.79, "+1": -0.85, "0": 1.35}, "formation_energy_with_fermi_level_in_mid_gap_eV": 0.11, "growth_for_these_energies": {"favours_the_defect": "most", "chemical_potentials_from_elements_at_0_K_eV": {"O": -3.3}, "in_equilibrium_with": ["solid Ba₄Ga₂O₇ from the Materials Project", "solid Ba₃Ga₄O₉ from the Materials Project", "solid BaIn₄ from the Materials Project"]}, "opposite_growth": {"chemical_potentials_from_elements_at_0_K_eV": {"O": -1.1}, "in_equilibrium_with": ["O₂ gas at 1000 K and 1 bar"], "adds_to_formation_energy_eV": 2.2}, "unpaired_electrons": {"+2": 0, "+1": 1, "0": 0}, "capture_of_a_carrier": {"charge_before": 1, "captures": "hole", "zero_phonon_line_eV": 1.94, "relaxation_energy_eV": 0.78, "mean_phonon_energy_meV": 45, "huang_rhys_factor": 17.5, "classical_barrier_to_nonradiative_capture_eV": 0.43, "emission_peak_if_radiative_eV": 1.16, "emission_width_at_300_K_eV": 0.53}}, "structure": {"cell": {"a": 5.939, "b": 15.535, "c": 6.136}, "sites": [["Ba", "8h", 0, 0.1191, 0.5057], ["In", "4a", 0, 0, 0], ["Ga", "4e", 0, 0.25, 0.0651], ["O", "4c", 0.25, 0.25, 0.25], ["O", "8g", 0.25, 0.0113, 0.25], ["O", "8h", 0, 0.1459, 0.9296]], "relaxed_in": "r²SCAN", "starting_structure": "a calculated one from the Materials Project"}, "ground_state": {"method": "r²SCAN", "program": "our DFT code", "energy_above_hull_meV_per_atom": 0, "magnetic_order": "none"}, "notes_on_the_results": {"notes": ["Aligned by the mean electrostatic potential, HSE06's valence-band top lies 0.60 eV below r²SCAN's, and its conduction-band bottom 0.23 eV above r²SCAN's, whose gap is 2.08 eV with the supercell's settings. Unless it is said below, a deep level stays put while those edges move, so its depth changes by that edge's shift.", "At a charge of +2, its 2 nearest In (at first 2.14 Å away) move about 0.15 Å outwards. At a charge of +1, with one unpaired electron and 43% of the atoms' spin on two In and two O, its 2 nearest In (at first 2.14 Å away) move about 0.05 Å outwards. At a charge of 0, its 2 nearest In (at first 2.14 Å away) move about 0.15 Å inwards.", "At a charge of +1 the defect can capture a hole from the valence-band top, which frees 1.94 eV. The atoms then move, by 2.9 amu^½ Å in mass-weighted distance, and give 0.78 eV to phonons, so the emission peaks at 1.16 eV. Of that relaxation, 0.30 eV is the correction for the cell's size, mostly for the ions' polarisation beyond it. The motion and its forces are only those within the cell. By the forces that set off that motion, the phonons' mean energy is 45 meV, and so the Huang–Rhys factor is 17. That makes the band 0.44 eV wide at half its height in the cold, and 0.53 eV at 300 K. The two states' parabolas cross 0.43 eV up, which is the classical barrier to capture without light. Any error in HSE06's gap passes into these energies. Stiff modes rule the phonons' mean energy, so the Huang–Rhys factor is a lower bound. In our tests in GaN, this method's emission peaks were 0.15 to 0.9 eV too low.", "No run was made at a negative charge, since the search stops where PBEsol shows no level of the defect's own for more electrons, so such a state isn't ruled out.", "O₂ is taken as no richer than at 1000 K and 1 bar, and all else is at 0 K. With the Fermi level less than 1.40 eV above the valence-band top its energy is below zero, so it would form until it had pushed the Fermi level back.", "HSE06 often makes so wide a gap too narrow, by a few tenths of an eV or, in the widest, by over 2 eV, so levels may lie further from one edge or both than is given, and one just inside the true gap may be missed. The edges' error also passes into the formation energies of charged states, and of those with a shallow or localised carrier.", "The remaining notes are on the crystal's structure and ground state.", "The crystal's relaxation began in space group Ima2 with 18 atoms in the primitive cell, and ended within 0.03 Å of the higher symmetry of space group Imma."]}, "run_times": {"this_property": ["Our DFT code, r²SCAN single point, 2 runs (18 atoms): 20 s (32 k-points) and 43 s (144 k-points) on 4 vCPUs (AMD EPYC).", "Our DFT code, HSE06 single point (18 atoms, 32 k-points): 62 s on 16 vCPUs (AMD EPYC).", "Our DFT code, r²SCAN single point with band energies (18 atoms, 64 k-points, bands at 4 k-points): 27 s on 4 vCPUs (AMD EPYC).", "Our DFT code, r²SCAN DFPT Γ-point phonons, permittivity and Born charges with their ground state (18 atoms, 64 k-points, further k-points of its own for the field's response): 2.1 min on 16 vCPUs (Intel Xeon).", "pydefect, finite-size charge corrections, 10 runs: 2 to 3 s each on 4 vCPUs (AMD EPYC), summing to 29 s.", "Its runs, timed or not, include those on the perfect crystal, and any on an element, but not those behind its hull of competing phases."]}}